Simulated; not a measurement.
{"formula": "KMg2FeAlSi3O12", "space_group": "P1", "property": "altermagnetism and spin splitting", "method": {"name": "r²SCAN+U (U = 2.5 eV on Fe)", "program": "dft", "known_error": "Its classing of a given order agreed with a second analysis for all 137 antiferromagnets in our tests, so it is as sure as the calculated order and structure."}, "notes": ["In the calculated order, spins are opposed in all of the Fe–Fe pairs at 5.24 Å and in none at 5.28 Å. The real crystal's pattern can be another.", "The remaining notes are on the crystal's structure and ground state.", "In our tests on oxides, the gap in r²SCAN with a U missed measured ones by 0.5 eV on average, and was about as often too wide as too narrow.", "r²SCAN+U can choose the wrong magnetic order, or give one to a crystal that really has none."], "structure": {"cell": {"a": 5.241, "b": 5.277, "c": 10.202, "alpha": 85.88, "beta": 81.14, "gamma": 60.61}, "sites": [["K", "1a", 0.0018, 0.0048, -0.0094], ["Mg", "1a", 0.1655, 0.6844, 0.4694], ["Mg", "1a", 0.8438, 0.3288, 0.4685], ["Fe", "1a", 0.4979, 0.0036, 0.4684], ["Al", "1a", 0.6015, 0.6791, 0.1967], ["Si", "1a", 0.2686, 0.3403, 0.1933], ["Si", "1a", 0.411, 0.3317, 0.7449], ["Si", "1a", 0.7463, 0.6674, 0.7451], ["O", "1a", 0.0609, 0.504, 0.8052], ["O", "1a", 0.1771, 0.0109, 0.5651], ["O", "1a", 0.2122, 0.3384, 0.359], ["O", "1a", 0.3724, 0.5741, 0.1407], ["O", "1a", 0.4631, 0.3343, 0.5847], ["O", "1a", 0.5124, 0.0227, 0.1362], ["O", "1a", 0.5411, 0.6791, 0.3723], ["O", "1a", 0.5589, 0.0003, 0.8031], ["O", "1a", 0.5649, 0.4965, 0.8032], ["O", "1a", 0.8053, 0.6655, 0.5858], ["O", "1a", 0.8205, 0.0044, 0.3841], ["O", "1a", 0.9623, 0.4309, 0.139]], "relaxed_in": "r²SCAN+U (U = 2.5 eV on Fe)", "starting_structure": "a calculated one from the Materials Project"}, "values": {"is_altermagnet": false, "largest_spin_moment_within_a_sphere_μB": 3.22}, "ground_state": {"method": "r²SCAN+U", "program": "dft", "energy_above_hull_meV_per_atom": 33, "magnetic_order": "antiferromagnetic"}, "notes_on_the_results": {"notes": ["It isn't an altermagnet, since a translation takes one spin's atoms to the other's, which makes the two spins' bands the same at every k-point. None of the orders that were searched is one."]}}